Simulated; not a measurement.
{"formula": "TlFeS2", "space_group": "C2/m", "property": "magnetic ground state among collinear orders", "method": {"name": "r²SCAN", "program": "dft", "known_error": "On insulators without a U in our tests, it told rightly whether a magnet has a net moment or is an antiferromagnet in 124 of 135, missed measured ordered moments by 0.4 μB on average, and gave an order to 9 of 22 that really have none. Its competing phases and elements may have used one too. Put on one zero, their energies agreed within 0.13 meV per atom in nine of ten, but about one magnetic run in fifty ended in another state."}, "notes": ["The moments are spins alone, and a site's is that within a sphere whose radius is about 0.4 of its atom's shortest bond.", "The values with spin–orbit coupling rest on a further run, with no atom moved and the spins started along c. All the others leave it out."], "caution": "Some of these results are doubtful; see the notes after them.", "structure": {"cell": {"a": 11.929, "b": 5.364, "c": 6.953, "beta": 118.03}, "sites": [["Tl", "4i", 0.1777, 0, 0.6458], ["Fe", "4g", 0, 0.2498, 0], ["S", "4i", 0.166, 0, 0.0832], ["S", "4i", 0.4619, 0, 0.7215]], "relaxed_in": "r²SCAN", "starting_structure": "a measured one from the Crystallography Open Database"}, "values": {"magnetic_order": "antiferromagnetic", "kind_of_order_is_decided_in_this_method": true, "net_moment_μB_per_formula_unit": 0.0, "site_moments_μB": {"Fe": [3.18, -3.18]}, "with_spin_orbit": {"sizes_of_spin_moments_μB": {"Fe": 3.17}}, "without_it_on_the_same_k_points": {"sizes_of_spin_moments_μB": {"Fe": 3.18}}, "list_of_orders": [{"order": "the ground state's order (spins opposed in all of the Fe–Fe pairs at 2.68 Å, none at 5.96 Å and all at 6.70 Å)", "energy_meV_per_magnetic_atom": -598}, {"order": "spins opposed in all of the Fe–Fe pairs at 2.68 Å, all at 5.96 Å and all at 6.70 Å", "energy_meV_per_magnetic_atom": -595}, {"order": "spins opposed in all of the Fe–Fe pairs at 2.68 Å, all at 5.96 Å and none at 6.70 Å", "energy_meV_per_magnetic_atom": -595}, {"order": "spins opposed in all of the Fe–Fe pairs at 2.68 Å, none at 5.96 Å and none at 6.70 Å", "energy_meV_per_magnetic_atom": -593}, {"order": "parallel spins", "energy_meV_per_magnetic_atom": 0}]}, "measured": ["The measured magnetic order is antiferromagnetic, collinear, by magnetic susceptibility, on a single crystal, at low temperature (Seidov et al., Physical Review B, 2001).", "The measured ordered moment of its Fe atoms is 1.85 μB (quoted by Li et al., Physical Review B, 2021).", "A real order can be non-collinear, or repeat over a longer distance than any of the few arrangements that are calculated.", "An ordered moment that is measured by neutrons includes the orbital part, and in an antiferromagnet is lowered by zero-point fluctuations of the spins, while a calculated one is the spin within a sphere."], "ground_state": {"method": "r²SCAN", "program": "dft", "energy_above_hull_meV_per_atom": 0}, "notes_on_the_results": {"notes": ["By their coarse meshes of k-points, the list's energies can be several meV off.", "Spins are opposed in all of the Fe–Fe pairs at 2.68 Å.", "This is the lowest state found from 22 collinear starts. The list's distances and energies, per Fe, are from rougher runs with fewer k-points, on one structure close to the final one. With the two compared states relaxed and with the full k-points, this state lies 567 meV per Fe below parallel spins. The list leaves out further states, from −239 up. In the list, the state at 0 is a metal.", "Parallel spins stay a metal, where this order has a gap. They may have missed a filling of the orbitals that would give them one too, so the difference between the two may not be a coupling of the spins.", "Without a U, the gap in r²SCAN of a compound with moments on an open d shell can be several times too narrow."]}}